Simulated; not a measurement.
{"material": "Fm-3m YSe(100) on Pm-3m NbRh₃(100)", "family": "joints between two conductors", "design": {"substrate": "NbRh3", "film": "YSe", "fit": 1}, "method": "One abrupt interface between two stoichiometric slabs in vacuum, at 0 K, with the film strained to the substrate. Indices are on the axes of each space group's standard setting. Each crystal was relaxed beforehand in r²SCAN+rVV10 in VASP. The learned potential PET-MAD ranked its faces and endings, and with D3 chose the arrangement, and but for magnetic metals and some other magnets set the film's thinning and inner displacements and each slab's far face, which DFT holds as they are. r²SCAN+rVV10 in our DFT code (PAW, 480 eV, dipole correction) relaxed up to 6 Å on each side of the interface, and the same atoms of each slab alone, for up to three pairs of endings. The values are those of the pair with the highest work of separation less the cost of its two cuts, which is the potential's less what the bare slabs gain in DFT.", "check_against_measurements": {"summary": "The works were compared with published values for 30 pairs. The 6 pairs of solid elements, whose values rest on estimated surface energies, were 0.27 J/m² off (root mean square), but the 24 of a metal on a carbide, nitride or boride, mostly measured as liquid drops and then raised by 28% (the median by which the solid metals' calculated surface energies exceed their liquids' measured surface tensions), were 1.3 J/m² too high on average, and their differences hardly beat predicting none (1.15 against 1.26 J/m²). The work functions of 41 faces, nearly all of elements, were 0.31 eV off, and 0.11 eV too low on average. Works between other compounds, and the distance, are unchecked. About a fifth of the library was added after this comparison: most of its magnets, ordered alloys and semimetals, every crystal of over 24 atoms, and those with Pr, Nd or a noble gas.", "properties": {"work of separation": {"bar": "missed, with an error in a change of 1.18 J/m², against a bar of 0.45 and 1.44 for predicting no change", "least_change_taken_as_resolved": "1.45 J/m²"}, "contact potential": {"bar": "missed, with an error in a change of 0.41 eV, against a bar of 0.30 and 0.82 for predicting no change", "least_change_taken_as_resolved": "0.45 eV"}}}, "warnings": ["Nothing tests how far the two crystals would react in time, or whether this interface could be grown. Other faces, endings or oxygen contents can give very different values."], "substrate": {"formula": "NbRh3", "space_group": "Pm-3m", "lattice_lengths_A": [3.86, 3.86, 3.86], "face": "(100)", "cells_in_the_ending": 1, "outer_planes_before_relaxing": "Rh₂, NbRh at 1.9 Å", "on_the_relaxed_bare_face": "each element's outermost atom lies at a depth of 0.0 Å for Rh and 1.7 Å for Nb", "bare_work_function_eV": 4.63}, "film": {"formula": "YSe", "space_group": "Fm-3m", "lattice_lengths_A": [5.742, 5.742, 5.742], "face": "(100)", "cells_in_the_ending": 1, "outer_planes_before_relaxing": "YSe, YSe at 2.9 Å", "on_the_relaxed_bare_face": "each element's outermost atom lies at a depth of 0.0 Å for Se and 0.7 Å for Y", "note": "The lattice lengths are the unstrained crystal's, and the bare levels the strained film's.", "bare_work_function_eV": 3.2}, "fit": "1 cell of YSe(100) on 1 of NbRh₃(100), with [01-1] along [010], in 14.9 Å² and 22 atoms; the film is strained by −4.9% and −4.9% in the plane and +0.4% along its normal", "values": {"work_of_separation_J_per_m2": 2.77, "shortest_distance_across_A": 2.89, "contact_potential_eV": -1.44}, "standard_errors": {}, "definitions": {"work_of_separation_J_per_m2": "The energy to part the interface into two relaxed slabs, with the film still strained.", "shortest_distance_across_A": "The shortest distance between an atom of the substrate and one of the film.", "contact_potential_eV": "The film's work function less the substrate's, on the bare faces that join."}, "search": ["the learned potential PET-MAD, with D3's dispersion, relaxed 32 placings of 2 pairs of endings, and has a work of separation of 3.04 J/m² for this one", "NbRh₃ ends, before relaxing and in one cell of its face, in Rh₂, NbRh at 1.9 Å", "YSe ends, before relaxing and in one cell of its face, in YSe, YSe at 2.9 Å"], "other_endings": ["in the same DFT with NbRh₃ ending in NbRh, Rh₂ at 1.9 Å, which ranks 0.11 J/m² behind: contact potential −1.73 eV and work of separation 2.64 J/m², with a bare work function of 4.93 eV for NbRh₃ and Y–Rh nearest across (its joined cell's furthest atom, of Y, moved 0.63 Å)"], "bonding": "shortest distance across 2.89 Å (Y–Rh, the film's atom first); contacts within 1.17 times their covalent radii and 0.7 Å of both atoms' shortest: Y–Rh 26.9 per nm² at 2.89–2.90 Å", "structure": {"cell_A": [[3.86, 0.0, 0.0], [0.0, 3.86, 0.0], [0.0, 0.0, 38.4]], "symbols": "Nb Rh Rh Rh Nb Rh Rh Rh Nb Rh Rh Rh Y Se Y Se Y Se Y Se Y Se", "substrate_atoms": 12, "positions_from_the_learned_potential_A": [[0.0, 3.86, 6.9], [1.93, 1.93, 6.85], [3.86, 1.93, 8.71], [1.93, 3.86, 8.71], [3.86, 0.0, 10.7], [1.93, 1.93, 10.66], [0.0, 1.93, 12.57], [1.93, 3.86, 12.57], [3.86, 0.0, 14.51], [1.93, 1.93, 14.52], [0.0, 1.93, 16.34], [1.93, 3.86, 16.34], [3.85, 3.85, 30.99], [1.92, 1.92, 31.55], [1.92, 1.92, 28.52], [3.85, 3.85, 28.23], [3.86, 3.85, 25.45], [1.93, 1.92, 25.45], [1.92, 1.92, 22.53], [3.85, 3.86, 22.52], [3.85, 3.86, 18.54], [1.92, 1.92, 19.7]], "relaxed_positions_A": [[0.0, 3.86, 6.9], [1.93, 1.93, 6.85], [3.86, 1.93, 8.71], [1.93, 3.86, 8.71], [3.86, 0.0, 10.7], [1.93, 1.93, 10.66], [0.0, 1.93, 12.57], [1.93, 3.86, 12.58], [3.86, 0.0, 14.53], [1.93, 1.93, 14.55], [-0.0, 1.93, 16.37], [1.93, 3.86, 16.37], [3.85, 3.85, 31.01], [1.92, 1.92, 31.57], [1.92, 1.92, 28.53], [3.85, 3.85, 28.25], [3.85, 3.86, 25.46], [1.92, 1.93, 25.46], [1.92, 1.93, 22.54], [3.85, 3.86, 22.53], [3.85, 3.86, 18.52], [1.92, 1.93, 19.7]], "largest_force_eV_per_A": 0.019}, "run_times": ["structure search with the learned potential PET-MAD and D3 (22 atoms): 103 s on 16 vCPUs (AMD EPYC).", "r²SCAN+rVV10 relaxation of a slab in our DFT code, 5 runs (10 to 22 atoms): 19 to 67 s each on 16 vCPUs (AMD EPYC, Intel Xeon).", "r²SCAN+rVV10 single point of a slab in our DFT code, 5 runs (10 to 22 atoms): 8 to 55 s each on 16 vCPUs (AMD EPYC, Intel Xeon)."]}